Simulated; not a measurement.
{"material": "Pt(001) on MgSiN₂(100) (β-NaFeO₂ structure)", "family": "metal films on covalent crystals", "design": {"metal": "Pt(001)", "substrate": "MgSiN2(100)"}, "interface": "Pt(001) on MgSiN₂(100) (β-NaFeO₂ structure)", "metal_structure": "fcc", "model": "A clean film on a clean face, at 0 K. It is strained to a common cell with at least six of its atoms to a layer, and never to a smaller one or a multiple of that, even where the two lattices match, so it usually meets the face at many different sites. The work of adhesion is the work to part them, or twice the metal's surface energy if that is less. The contact angle follows from it by the Young–Dupré equation.", "method": "r²SCAN+rVV10 with PAW at 450 eV, in the DFT code. The learned potential PET-MAD searched for the face's reconstruction and the film's placing, and DFT relaxed the lowest that it found, with the ceramic's lower half held and the film's outer layers rigid. There is no dipole correction. Each material's crystal and surface energy, and an insulator's band edges, were calculated once beforehand, and aren't among this design's timed runs.", "check_against_measurements": {"summary": "This method failed its check. The work of adhesion was compared with published wetting, mostly read at second hand. Nearly all is of liquid drops, whose works were divided by 0.78, the median ratio of the liquids' measured tensions to the calculated surface energies. On 27 pairs, changes were 0.65 J/m² off, where 0.45 was allowed and predicting none gives 0.61, and the values were 0.7 J/m² too high on average, perhaps because the measured faces were oxidised. Changes of metal on one crystal were 0.44 off, against 0.70, and changes of crystal 0.92, against 0.36. The angle was not scored, and the height and the barrier are unchecked. Only six of the listed crystals were compared, and no film of Sb, Bi or a compound.", "properties": {}}, "work_of_adhesion_J_per_m2": 2.49, "work_to_part_J_per_m2": 2.49, "work_to_part_before_sides_relax_J_per_m2": 3.45, "work_to_part_by_PET_MAD_J_per_m2": 1.89, "given_back_as_sides_relax_J_per_m2": {"film": 0.29, "ceramic": 0.67}, "contact_angle_degrees": 90, "metal_surface_energy_J_per_m2": 2.5, "ceramic_surface_energy_mean_of_both_faces_J_per_m2": 2.28, "first_layer_above_highest_ceramic_atom_angstrom": 2.02, "first_layer_to_nearest_ceramic_atom": {"Pt–N": {"least_angstrom": 2.03, "mean_angstrom": 2.71, "film_atoms": 12, "film_atoms_near_the_least": 5, "near_means_within_angstrom": 0.35}, "Pt–Mg": {"least_angstrom": 2.51, "mean_angstrom": 3.02, "film_atoms": 12, "film_atoms_near_the_least": 4, "near_means_within_angstrom": 0.35}, "Pt–Si": {"least_angstrom": 2.31, "mean_angstrom": 3.05, "film_atoms": 12, "film_atoms_near_the_least": 3, "near_means_within_angstrom": 0.35}}, "in_the_top_angstrom_of_a_cell_of_the_bare_face": "3 N, 2 Mg and 2 Si", "area_angstrom2": 96.2, "film_principal_strains": [0.0664, -0.024], "angle_as_laid_between_film_shortest_in_plane_bond_and_face_shortest_repeat_degrees": 10.5, "k_mesh": [3, 2, 1], "electron_barrier_with_HSE06_edges_eV": 3.75, "ceramic_HSE06_gap_on_its_mesh_eV": 5.58, "barrier_range_over_the_middle_atoms_eV": 0.59, "barrier_definition": "The bulk's HSE06 conduction edge, lined up on the electrostatic potential at the slab's middle atoms, less the slab's r²SCAN+rVV10 Fermi level. The range is the span of those atoms' line-ups. That span is between single sites of a thin, relaxed slab, and isn't the mean's error. In 173 test designs the innermost atoms alone moved the mean by at most about 0.25 eV.", "bulk_HSE06_and_r2SCAN_edges_seconds_on_16_CPUs": 57, "crystals": ["MgSiN₂ is indexed in Pna21, with a = 5.263 Å, b = 6.444 Å, c = 4.979 Å, as DFT relaxed it. It started from the Materials Project's entry mp-3677, which PET-MAD relaxed first."], "structure_relaxed_by_PET_MAD": {"cell_angstrom": [[-6.444, 4.979, 0.0], [-6.444, -9.957, 0.0], [0.0, 0.0, 27.885]], "elements": ["N", "N", "N", "Mg", "Mg", "Mg", "Si", "Si", "Si", "N", "N", "N", "N", "N", "N", "Si", "Si", "Si", "Mg", "Mg", "Mg", "N", "N", "N", "N", "N", "N", "Mg", "Mg", "Mg", "Si", "Si", "Si", "N", "N", "N", "N", "N", "N", "Si", "Si", "Si", "Mg", "Mg", "Mg", "N", "N", "N", "N", "N", "N", "Mg", "Mg", "Mg", "Si", "Si", "Si", "N", "N", "N", "N", "N", "N", "Si", "Si", "Si", "Mg", "Mg", "Mg", "N", "N", "N", "N", "N", "N", "Mg", "Mg", "Mg", "Si", "Si", "Si", "N", "N", "N", "N", "N", "N", "Si", "Si", "Si", "Mg", "Mg", "Mg", "N", "N", "N", "Pt", "Pt", "Pt", "Pt", "Pt", "Pt", "Pt", "Pt", "Pt", "Pt", "Pt", "Pt", "Pt", "Pt", "Pt", "Pt", "Pt", "Pt", "Pt", "Pt", "Pt", "Pt", "Pt", "Pt", "Pt", "Pt", "Pt", "Pt", "Pt", "Pt", "Pt", "Pt", "Pt", "Pt", "Pt", "Pt", "Pt", "Pt", "Pt", "Pt", "Pt", "Pt", "Pt", "Pt", "Pt", "Pt", "Pt", "Pt"], "positions_angstrom": [[-5.499, -5.445, 5.5], [-11.943, -5.445, 5.5], [-5.499, -0.466, 5.5], [-5.625, -7.455, 5.537], [-5.625, 2.503, 5.537], [-5.625, -2.476, 5.537], [-8.925, -2.378, 6.056], [-8.925, -7.356, 6.056], [-2.481, -2.378, 6.056], [-9.052, -0.76, 5.852], [-9.052, -5.739, 5.852], [-2.608, -0.76, 5.852], [-10.311, -3.265, 6.28], [-3.867, 1.714, 6.28], [-3.867, -3.265, 6.28], [-10.567, -5.024, 6.349], [-4.124, -0.045, 6.349], [-4.124, -5.024, 6.349], [-7.215, -0.059, 6.391], [-7.215, -5.037, 6.391], [-0.771, -0.059, 6.391], [-7.428, -2.954, 6.592], [-7.428, -7.933, 6.592], [-7.428, 2.024, 6.592], [-4.21, -5.403, 8.116], [-10.654, -5.403, 8.116], [-4.21, -0.424, 8.116], [-10.506, -2.541, 8.281], [-4.063, 2.438, 8.281], [-4.063, -2.541, 8.281], [-7.239, -2.474, 8.318], [-7.239, -7.452, 8.318], [-7.239, 2.505, 8.318], [-7.064, -0.756, 8.411], [-7.064, -5.734, 8.411], [-0.62, -0.756, 8.411], [-5.841, -8.23, 8.925], [-5.841, 1.727, 8.925], [-5.841, -3.252, 8.925], [-12.079, -4.978, 9.025], [-5.635, 0.001, 9.025], [-5.635, -4.978, 9.025], [-8.874, -0.06, 9.099], [-8.874, -5.038, 9.099], [-2.43, -0.06, 9.099], [-8.664, -2.935, 9.228], [-8.664, -7.914, 9.228], [-2.22, -2.935, 9.228], [-5.448, -5.422, 10.715], [-11.901, -5.399, 10.727], [-5.455, -0.45, 10.714], [-5.644, -7.526, 10.911], [-5.678, 2.456, 10.854], [-5.648, -2.56, 10.865], [-8.847, -2.5, 10.949], [-8.88, -7.453, 10.937], [-2.419, -2.494, 10.933], [-9.034, -0.772, 11.014], [-9.074, -5.733, 11.056], [-2.624, -0.764, 11.04], [-10.265, -3.247, 11.601], [-3.872, 1.741, 11.533], [-3.837, -3.262, 11.556], [-10.491, -4.966, 11.692], [-4.052, 0.015, 11.646], [-4.018, -5.001, 11.637], [-7.242, -0.083, 11.724], [-7.25, -5.054, 11.756], [-0.816, -0.022, 11.699], [-7.412, -2.949, 11.876], [-7.472, -7.889, 11.88], [-7.441, 2.028, 11.861], [-4.185, -5.527, 13.293], [-10.735, -5.426, 13.39], [-4.254, -0.399, 13.347], [-10.436, -2.645, 13.666], [-4.124, 2.452, 13.501], [-4.013, -2.481, 13.514], [-7.228, -2.56, 13.591], [-7.285, -7.44, 13.598], [-7.326, 2.494, 13.559], [-7.071, -0.82, 13.657], [-7.024, -5.734, 13.693], [-0.692, -0.764, 13.605], [-5.883, -8.243, 14.155], [-5.907, 1.726, 14.227], [-5.746, -3.32, 14.193], [-12.191, -4.952, 14.24], [-5.685, -0.015, 14.285], [-5.551, -5.066, 14.263], [-8.903, -0.076, 14.354], [-8.889, -5.259, 14.516], [-2.441, 0.06, 14.338], [-8.588, -3.15, 14.462], [-8.79, -7.791, 14.391], [-2.286, -3.003, 14.377], [-5.804, 2.324, 16.287], [-9.208, 4.77, 16.829], [-8.77, 2.072, 16.416], [-8.256, -0.742, 16.749], [-11.93, 4.57, 16.548], [-11.628, 1.965, 16.259], [-11.033, -0.736, 16.332], [-10.29, -4.408, 16.749], [-14.341, 1.618, 16.401], [-13.422, -1.79, 16.71], [-6.436, 5.039, 16.555], [-9.53, 7.512, 16.339], [-4.875, 3.817, 18.444], [-8.073, 6.465, 18.532], [-7.578, 3.486, 18.504], [-7.063, 0.775, 18.52], [-10.801, 6.104, 18.527], [-10.369, 3.073, 18.483], [-9.83, 0.385, 18.526], [-9.321, -2.534, 18.512], [-13.057, 2.802, 18.508], [-12.513, 0.022, 18.466], [-11.895, -3.043, 18.499], [-15.101, -0.58, 18.487], [-5.998, 2.339, 20.422], [-9.219, 4.829, 20.422], [-8.682, 1.924, 20.422], [-8.146, -0.98, 20.422], [-11.904, 4.414, 20.422], [-11.367, 1.51, 20.422], [-10.83, -1.395, 20.422], [-10.293, -4.299, 20.422], [-14.052, 1.095, 20.422], [-13.515, -1.81, 20.422], [-6.534, 5.244, 20.422], [-9.756, 7.733, 20.422], [-4.923, 3.999, 22.385], [-8.145, 6.488, 22.385], [-7.608, 3.584, 22.385], [-7.071, 0.68, 22.385], [-10.83, 6.073, 22.385], [-10.293, 3.169, 22.385], [-9.756, 0.265, 22.385], [-9.219, -2.639, 22.385], [-12.978, 2.754, 22.385], [-12.441, -0.15, 22.385], [-11.904, -3.054, 22.385], [-15.126, -0.565, 22.385]]}, "structure_relaxed_by_DFT": {"cell_angstrom": [[-6.444, 4.979, 0.0], [-6.444, -9.957, 0.0], [0.0, 0.0, 27.885]], "elements": ["N", "N", "N", "Mg", "Mg", "Mg", "Si", "Si", "Si", "N", "N", "N", "N", "N", "N", "Si", "Si", "Si", "Mg", "Mg", "Mg", "N", "N", "N", "N", "N", "N", "Mg", "Mg", "Mg", "Si", "Si", "Si", "N", "N", "N", "N", "N", "N", "Si", "Si", "Si", "Mg", "Mg", "Mg", "N", "N", "N", "N", "N", "N", "Mg", "Mg", "Mg", "Si", "Si", "Si", "N", "N", "N", "N", "N", "N", "Si", "Si", "Si", "Mg", "Mg", "Mg", "N", "N", "N", "N", "N", "N", "Mg", "Mg", "Mg", "Si", "Si", "Si", "N", "N", "N", "N", "N", "N", "Si", "Si", "Si", "Mg", "Mg", "Mg", "N", "N", "N", "Pt", "Pt", "Pt", "Pt", "Pt", "Pt", "Pt", "Pt", "Pt", "Pt", "Pt", "Pt", "Pt", "Pt", "Pt", "Pt", "Pt", "Pt", "Pt", "Pt", "Pt", "Pt", "Pt", "Pt", "Pt", "Pt", "Pt", "Pt", "Pt", "Pt", "Pt", "Pt", "Pt", "Pt", "Pt", "Pt", "Pt", "Pt", "Pt", "Pt", "Pt", "Pt", "Pt", "Pt", "Pt", "Pt", "Pt", "Pt"], "positions_angstrom": [[-5.499, -5.445, 5.5], [-11.943, -5.445, 5.5], [-5.499, -0.466, 5.5], [-5.625, -7.455, 5.537], [-5.625, 2.503, 5.537], [-5.625, -2.476, 5.537], [-8.925, -2.378, 6.056], [-8.925, -7.356, 6.056], [-2.481, -2.378, 6.056], [-9.052, -0.76, 5.852], [-9.052, -5.739, 5.852], [-2.608, -0.76, 5.852], [-10.311, -3.265, 6.28], [-3.867, 1.714, 6.28], [-3.867, -3.265, 6.28], [-10.567, -5.024, 6.349], [-4.124, -0.045, 6.349], [-4.124, -5.024, 6.349], [-7.215, -0.059, 6.391], [-7.215, -5.037, 6.391], [-0.771, -0.059, 6.391], [-7.428, -2.954, 6.592], [-7.428, -7.933, 6.592], [-7.428, 2.024, 6.592], [-4.21, -5.403, 8.116], [-10.654, -5.403, 8.116], [-4.21, -0.424, 8.116], [-10.506, -2.541, 8.281], [-4.063, 2.438, 8.281], [-4.063, -2.541, 8.281], [-7.239, -2.474, 8.318], [-7.239, -7.452, 8.318], [-7.239, 2.505, 8.318], [-7.064, -0.756, 8.411], [-7.064, -5.734, 8.411], [-0.62, -0.756, 8.411], [-5.841, -8.23, 8.925], [-5.841, 1.727, 8.925], [-5.841, -3.252, 8.925], [-12.079, -4.978, 9.025], [-5.635, 0.001, 9.025], [-5.635, -4.978, 9.025], [-8.874, -0.06, 9.099], [-8.874, -5.038, 9.099], [-2.43, -0.06, 9.099], [-8.664, -2.935, 9.228], [-8.664, -7.914, 9.228], [-2.22, -2.935, 9.228], [-5.445, -5.431, 10.718], [-11.896, -5.404, 10.727], [-5.452, -0.462, 10.713], [-5.637, -7.53, 10.894], [-5.671, 2.457, 10.836], [-5.641, -2.563, 10.851], [-8.841, -2.504, 10.94], [-8.877, -7.456, 10.924], [-2.417, -2.497, 10.921], [-9.03, -0.776, 11.015], [-9.067, -5.734, 11.058], [-2.621, -0.766, 11.039], [-10.258, -3.25, 11.601], [-3.869, 1.736, 11.523], [-3.833, -3.266, 11.553], [-10.487, -4.969, 11.682], [-4.05, 0.008, 11.634], [-4.013, -5.006, 11.632], [-7.237, -0.085, 11.708], [-7.239, -5.059, 11.748], [-0.813, -0.024, 11.68], [-7.404, -2.964, 11.87], [-7.467, -7.896, 11.866], [-7.433, 2.02, 11.842], [-4.174, -5.535, 13.289], [-10.734, -5.444, 13.373], [-4.251, -0.41, 13.334], [-10.422, -2.648, 13.648], [-4.131, 2.44, 13.471], [-4.014, -2.49, 13.5], [-7.209, -2.567, 13.575], [-7.285, -7.45, 13.571], [-7.317, 2.491, 13.526], [-7.056, -0.83, 13.631], [-7.006, -5.749, 13.689], [-0.68, -0.77, 13.579], [-5.881, -8.259, 14.12], [-5.907, 1.72, 14.211], [-5.732, -3.341, 14.198], [-12.178, -4.966, 14.223], [-5.677, -0.021, 14.264], [-5.529, -5.085, 14.271], [-8.884, -0.08, 14.328], [-8.895, -5.271, 14.455], [-2.438, 0.056, 14.304], [-8.57, -3.164, 14.45], [-8.801, -7.788, 14.357], [-2.277, -3.005, 14.347], [-5.852, 2.305, 16.267], [-9.227, 4.777, 16.781], [-8.735, 2.063, 16.372], [-8.244, -0.813, 16.714], [-11.926, 4.525, 16.523], [-11.573, 1.911, 16.246], [-11.004, -0.867, 16.331], [-10.286, -4.434, 16.678], [-14.303, 1.516, 16.369], [-13.442, -1.802, 16.632], [-6.446, 5.087, 16.508], [-9.56, 7.511, 16.288], [-4.877, 3.843, 18.38], [-8.074, 6.474, 18.443], [-7.568, 3.512, 18.422], [-7.084, 0.799, 18.415], [-10.818, 6.14, 18.435], [-10.365, 3.08, 18.417], [-9.837, 0.4, 18.42], [-9.331, -2.545, 18.425], [-13.051, 2.806, 18.434], [-12.532, 0.049, 18.357], [-11.893, -3.021, 18.4], [-15.106, -0.585, 18.418], [-6.006, 2.354, 20.292], [-9.228, 4.844, 20.292], [-8.691, 1.939, 20.292], [-8.154, -0.965, 20.292], [-11.913, 4.429, 20.292], [-11.376, 1.524, 20.292], [-10.839, -1.38, 20.292], [-10.302, -4.284, 20.292], [-14.061, 1.11, 20.292], [-13.524, -1.795, 20.292], [-6.543, 5.258, 20.292], [-9.765, 7.748, 20.292], [-4.932, 4.014, 22.255], [-8.154, 6.503, 22.255], [-7.617, 3.599, 22.255], [-7.08, 0.695, 22.255], [-10.839, 6.088, 22.255], [-10.302, 3.184, 22.255], [-9.765, 0.28, 22.255], [-9.228, -2.624, 22.255], [-12.987, 2.769, 22.255], [-12.45, -0.135, 22.255], [-11.913, -3.039, 22.255], [-15.135, -0.55, 22.255]]}, "run_times": ["search of a film's placings with PET-MAD (144 atoms): 92 s on 16 vCPUs (AMD EPYC).", "r²SCAN+rVV10 relaxation of a slab, 5 runs (48 to 144 atoms): 80 to 809 s each on 16 vCPUs (Intel Xeon).", "r²SCAN+rVV10 levels of a slab (144 atoms): 174 s on 16 vCPUs (Intel Xeon)."]}